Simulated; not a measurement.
{"property": "adsorption energy", "adsorbate": "HfI4", "adsorbate_name": "hafnium tetraiodide", "adsorbate_formula": "HfI4", "surface": "bare cubic TaN(100), distorted", "series": ["Adsorption of compounds of Hf on bare cubic TaN(100), distorted, changing the ligands", "Adsorption of the compounds MI4 on bare cubic TaN(100), distorted, changing the central atom M", "Adsorption of HfI4 on the bare (100) faces of cubic nitrides and carbides, changing the compound"], "definition": "The energy of the slab with one adsorbate, less those of the relaxed clean slab and the free adsorbate, so that a negative one means binding. It has no zero-point, thermal or spin–orbit term.", "method": "Plane-wave PAW DFT, with a dipole correction and Gaussian smearing of 0.2 eV, extrapolated to none. r²SCAN+rVV10 relaxed the slabs at a cutoff of 570 eV with a Γ-centred 3×3 mesh. rev-vdW-DF2 and vdW-DF2 each relaxed the lowest structure and its references again, with no search of its own (so a looser form may be lower in it) and with the slab scaled to its own lattice, at 510 eV (570 for vdW-DF2). The free adsorbate is in a box, at Γ with 0.01 eV of smearing. The DFT code's cutoffs are the middle of a smooth edge, and its single points have its search for lower electronic states. The slab's runs have no spin.", "slab": "The slab was cut from the bulk crystal, with 3 atomic layers. The lowest is held at the bulk's places. The best arrangements from annealing with the learned potential PET-MAD-S were at most 0.01 eV lower in DFT. Its cell has 48 Ta and 48 N, and one adsorbate on one side, which is 0.65 per nm².", "search": "The learned potential PET-MAD with D3 and another learned potential proposed poses from 208 starts and 48 further moves. DFT took a few steps in 9 trials, and went on to relax 4. The search was for the whole molecule, and didn't look for its reactions, whose products may lie much lower. Whichever whole structure was lowest was relaxed further, with a tolerance of 0.005 eV/Å. DFT also started from the structure that was found for TiI4 on the same slab, with its metal replaced. Starts were put in contact, so a barrier may lie between the gas and a structure here.", "known_errors": "Against 5 measured energies of small molecules on RuO₂, IrO₂ and TiN, r²SCAN+rVV10 failed our check. It missed them by 0.47 eV on average (41% of their mean), mostly binding too strongly. The other methods' errors in the energies were 31% in rev-vdW-DF2, 17% in vdW-DF2 and 36% in RPBE. None of those adsorbates had Hf or I. Against the RPA on its own structures, on Cu, Ru, Mo and TiN, r²SCAN+rVV10 bound molecules more strongly by 0.42 eV on average (44%, in 38 cases), and atoms and radicals by 0.45 eV (12%, in 17). rev-vdW-DF2 did so by 21% and 13%. In 70 random cases, two searches that were at least as thorough as this one differed by over 0.05 eV in five (by up to 1.2 eV, or about 50%), and in a sixth only one of them found a minimum with the molecule whole. So a lower structure is missed in a few per cent or more. In 25 cases, 1.3 to 2 times the area moved the energy by 0.02 eV on average (1%), and 0.19 at most. On ten metallic faces two more held layers moved CO's and O's energies by 0.06 eV on average (2%), and by 0.13 at most. ", "notes": ["Real cubic TaN has vacancies. This perfect, thin slab distorts, which lifts one top N in four and lowers the energy by about 0.17 eV for each top Ta. That pattern is this cell's, not a measured one, and an adsorbate can change it.", "The energies here count from a higher, metastable form."], "doubts": ["Some of these results are doubtful; see the notes after them."], "adsorption_energy_eV": {"r²SCAN+rVV10": -4.67, "rev-vdW-DF2": -4.1, "vdW-DF2": -2.92}, "agreement": "The 3 functionals agree on the sign. They span 1.75 eV, or 37% of r²SCAN+rVV10's value.", "log10_of_the_desorption_rate_per_s": {"about": "Only an estimate, which takes the binding energy for the barrier. Its prefactor of 1e16 per second is assumed, and could be off by two or three powers of ten. Each 0.1 eV of error in the energy is about another, and r²SCAN+rVV10 mostly binds too strongly, so the true rate is probably higher, and may lie outside the range. A reaction may come first.", "150 °C": {"r²SCAN+rVV10": -40, "range_over_the_functionals": [-40, -19]}, "300 °C": {"r²SCAN+rVV10": -25, "range_over_the_functionals": [-25, -10]}}, "in_r²SCAN+rVV10": {"geometry": {"about": "A bond here is a distance within 0.4 Å of the sum of two covalent radii, or 0.3 Å with H.", "binding": "Its Hf is bonded to 1 N of the surface; 4 of its I are each bonded to 1 Ta of the surface.", "bonds_to_the_surface": {"adsorbate Hf (which had bonds to 4 I) to surface N (which had bonds to 5 Ta)": {"ang": [2.08], "bond_index_ICOBI": [0.77]}, "adsorbate I (which had bonds to 1 Hf) to surface Ta (which had 5 N among its neighbours)": {"ang": [2.88, 2.88, 2.93, 2.93], "bond_index_ICOBI": [0.48, 0.48, 0.44, 0.44]}}, "height_of_its_lowest_Hf_over_the_outermost_N_ang": 2.18, "its_most_changed_bonds_free_and_adsorbed_ang": {"Hf–I": [[2.661, 2.89], [2.661, 2.889], [2.661, 2.846], [2.661, 2.846]]}, "largest_move_in_the_slab_but_for_H_ang": {"N": 0.64}, "shortest_distance_to_its_periodic_images_ang": 8.44}, "parts_of_the_energy_eV": {"straining_the_slab": 1.39, "straining_the_adsorbate": 2.75, "joining_the_two_in_those_shapes": -8.81}, "rVV10's_term_within_the_whole_eV": -1.12, "bader_charges_e": {"net_on_the_adsorbate's_atoms": -0.53, "at_its_closest_bonds_before_and_after": {"adsorbate Hf (which had bonds to 4 I)": [2.0, 1.73], "surface N (which had bonds to 5 Ta)": [-1.77, -1.88], "adsorbate I (which had bonds to 1 Hf)": [-0.5, -0.55], "surface Ta (which had 5 N among its neighbours)": [1.81, 1.7]}}, "dipole_of_the_free_adsorbate_debye": 0.01, "work_function_clean_and_covered_eV": [3.35, 3.71], "d_band_centre_of_the_clean_site_from_the_fermi_level_eV": {"Ta": 0.54}, "vibrations": {"about": "Harmonic and unscaled. The slab is fixed but for atoms bonded to the adsorbate (unless 6.5 or more times as heavy as their partner), so some modes are partly the slab's. The zero-point change is with all of it fixed. The adsorbed list has only modes with over 12% of their kinetic energy on the adsorbate, so it may lack the Hf–N stretching against the surface, in which mostly the slab's lighter atom moves. Modes against the surface are rough, and those under 100 cm⁻¹ aren't listed.", "free_per_cm": [218, 217, 217, 166], "adsorbed_per_cm": [170, 165, 164, 156, 153, 142, 142, 136, 133, 125, 114, 112, 107, 104], "change_of_zero_point_energy_on_adsorption_eV": 0.02}, "other_relaxed_structures": [{"binding": "Its Hf is bonded to 1 N of the surface; 4 of its I are each bonded to 1 Ta of the surface.", "closest_bonds": ["adsorbate Hf (which had bonds to 4 I) to surface N (which had bonds to 5 Ta), 1.95 Å", "adsorbate I (which had bonds to 1 Hf) to surface Ta (which had 5 N among its neighbours), 3.01 Å"], "energy_from_the_same_zero_eV": -4.36}, {"binding": "It is split into HfI3 (bonded to the surface's N and Ta) and I (bonded to the surface's Ta). Within the adsorbate 1 Hf–I bond opened.", "energy_from_the_same_zero_eV": -3.5}], "structure": {"about": "In Å, from the slab's nearest atom, with z along the outward normal.", "cell_ang": [[12.409, 0.0, 0.0], [0.0, 12.409, 0.0], [0.0, 0.0, 26.0]], "adsorbate": ["Hf 0.30 0.00 2.06", "I -1.71 -1.97 2.72", "I 2.26 -1.94 2.76", "I -1.71 1.97 2.72", "I 2.26 1.94 2.76"], "nearest_atoms_of_the_slab": ["N 0.00 0.00 0.00", "Ta 1.79 1.45 -0.04", "Ta 1.79 -1.45 -0.04", "Ta -1.42 -1.72 -0.18", "Ta -1.42 1.72 -0.18", "N -2.94 -3.21 -0.06", "N -2.94 3.21 -0.06", "N 3.34 3.14 -0.14", "N 3.34 -3.14 -0.14", "N 0.25 -3.13 0.02", "N 0.25 3.13 0.02", "N 3.46 0.00 -0.11", "N -2.95 0.00 -0.11"]}}, "as_the_other_functionals_relaxed_it": {"rev-vdW-DF2": {"lattice_longer_by_percent": 0.4, "bond_from_its_Hf_to_N_ang": 2.02}, "vdW-DF2": {"lattice_longer_by_percent": 2.9, "binding": "Its Hf is bonded to 1 N of the surface; 4 of its I are each bonded to 1 Ta of the surface. Within the slab 1 Ta–N bond opened.", "bond_from_its_Hf_to_N_ang": 2.02}}, "orbital_levels_from_the_vacuum_eV": {"about": "An empty level within 1.2 eV of the vacuum is left out.", "r²SCAN+rVV10": {"free_adsorbate": {"highest_filled": -7.1, "lowest_empty": -3.16}}}, "notes_on_the_results": {"doubts": ["An atom of the slab more than 5 Å from the adsorbate moved by 0.6 Å, so the value may depend on the size of the cell."]}, "runs_below": "They are those on the slab with its adsorbate, and any that ran out of memory. The references' had like inputs, and are left out with their warnings. The first steps were stopped after six on purpose, which the DFT code can call a failure.", "run_times": ["run in the DFT code that needed more memory, 15 runs: 126 to 573 s each on 8 vCPUs (AMD EPYC, AMD EPYC 9755, Intel Xeon).", "relaxations with a learned potential, and not DFT (101 atoms): 40 s on one shared H100.", "search for poses with the learned potential PET-MAD-S 1.6.0 and D3 (101 atoms): 1,022 s on 16 vCPUs (AMD EPYC).", "r²SCAN+rVV10 first steps from several poses in the DFT code, 2 runs (101 atoms): 4,006 to 4,128 s each on 16 vCPUs (Intel Xeon).", "r²SCAN+rVV10 relaxation, 5 runs (101 atoms): 436 to 955 s each on 16 vCPUs (AMD EPYC 9755, Intel Xeon).", "r²SCAN+rVV10 forces at displaced structures, for vibrations, in the DFT code (101 atoms): 18,771 s on 16 vCPUs (AMD EPYC 9755).", "r²SCAN+rVV10 single point, 3 runs (101 atoms): 459 to 1,922 s each on 16 vCPUs (AMD EPYC, AMD EPYC 9755, Intel Xeon).", "rev-vdW-DF2 relaxation (101 atoms): 752 s on 16 vCPUs (Intel Xeon 6975P-C).", "rev-vdW-DF2 single point (101 atoms): 158 s on 16 vCPUs (Intel Xeon 6975P-C).", "vdW-DF2 relaxation (101 atoms): 1,805 s on 16 vCPUs (AMD EPYC 9755).", "vdW-DF2 single point (101 atoms): 434 s on 16 vCPUs (AMD EPYC 9755)."]}